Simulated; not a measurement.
{"formula": "Ga7AlO12", "space_group": "P-1", "property": "point defect", "of": {"defect": "N on O's site", "site": ["O", "2i", 0.2924, 0.0622, 0.2753]}, "method": {"name": "r²SCAN supercell at one k-point, searched from several starting structures in PBEsol, corrected for its size, and set against HSE06's band edges", "program": "VASP 6.6.1, with our DFT code for the band edges and the permittivity, and pydefect 0.10.1 for the correction", "known_error": "Twenty-four acceptors' levels were 0.26 eV from measured ones on average, and mostly too deep; formation energies were 0.5 eV off for Schottky and Frenkel pairs, nearly all in halides, and a like calculation of neutral oxygen vacancies was 0.8 eV off."}, "notes": ["N₂ and O₂ are taken as no richer than at 1000 K and 1 bar, and all else is at 0 K.", "Each charge's spin was chosen in PBEsol, at a k-point that splits degenerate levels, so a higher one may be the true one. Only the nearest neighbours are listed, so longer bonds may be left out. HSE06 often makes so wide a gap too narrow, by a few tenths of an eV or, in the widest, by over 2 eV, so levels may lie further from one edge or both than is given, and one just inside the true gap may be missed. The edges' error also passes into the formation energies of charged states, and of those with a shallow or localised carrier.", "The remaining notes are on the crystal's structure and ground state.", "The gap in r²SCAN is typically 20 to 30% too narrow, by our tests."], "values": {"host_band_gap_eV": 4.38, "stable_charges": [1, 0, -1], "transition_levels": [{"charges": "+1/0", "above_valence_band_eV": 1.16, "below_conduction_band_eV": 3.22}, {"charges": "0/-1", "above_valence_band_eV": 1.86, "below_conduction_band_eV": 2.52}], "formation_energy_with_fermi_level_at_valence_band_top_eV": {"+1": 1.77, "0": 2.93, "-1": 4.79}, "formation_energy_with_fermi_level_in_mid_gap_eV": 2.6, "growth_for_these_energies": {"favours_the_defect": "most", "chemical_potentials_from_elements_at_0_K_eV": {"N": -1.03, "O": -3.29}, "in_equilibrium_with": ["N₂ gas at 1000 K and 1 bar", "solid Al₂O₃ from the Materials Project", "solid GaN from the Materials Project"]}, "unpaired_electrons": {"+1": 2, "0": 1, "-1": 0}, "capture_of_a_carrier": {"charge_before": 0, "captures": "electron", "zero_phonon_line_eV": 2.52, "relaxation_energy_eV": 1.23, "mean_phonon_energy_meV": 62, "huang_rhys_factor": 19.8, "classical_barrier_to_nonradiative_capture_eV": 0.34, "emission_peak_if_radiative_eV": 1.29, "emission_width_at_300_K_eV": 0.71}}, "structure": {"cell": {"a": 7.48, "b": 7.593, "c": 8.363, "alpha": 72.73, "beta": 75.3, "gamma": 67.4}, "sites": [["Ga", "2i", 0.0273, 0.291, 0.2881], ["Ga", "2i", 0.0935, 0.0899, 0.7048], ["Ga", "2i", 0.1635, 0.6586, 0.0444], ["Ga", "2i", 0.2259, 0.4576, 0.4614], ["Ga", "2i", 0.2768, 0.0415, 0.0368], ["Ga", "2i", 0.3427, 0.8434, 0.4545], ["Ga", "2i", 0.4102, 0.4113, 0.7969], ["Al", "2i", 0.4709, 0.21, 0.2102], ["O", "2i", 0.0376, 0.3103, 0.5267], ["O", "2i", 0.0516, 0.276, 0.0557], ["O", "2i", 0.1235, 0.8831, 0.618], ["O", "2i", 0.1249, 0.8677, 0.1315], ["O", "2i", 0.197, 0.4721, 0.6954], ["O", "2i", 0.2207, 0.4358, 0.2195], ["O", "2i", 0.2924, 0.0622, 0.2753], ["O", "2i", 0.3099, 0.0189, 0.8047], ["O", "2i", 0.3752, 0.6338, 0.3697], ["O", "2i", 0.3802, 0.6229, 0.878], ["O", "2i", 0.4496, 0.2231, 0.4359], ["O", "2i", 0.4619, 0.1936, 0.9779]], "relaxed_in": "r²SCAN", "starting_structure": "an ordered model of a disordered alloy, made by putting other elements into a structure from the Materials Project or the Crystallography Open Database and relaxing it with the learned potential PET-OMat"}, "ground_state": {"method": "r²SCAN", "program": "our DFT code", "energy_above_hull_meV_per_atom": 2, "magnetic_order": "none"}, "notes_on_the_results": {"notes": ["Charges from +1 to −1 were calculated, in a supercell of 120 atoms whose images lie 9.7 Å apart. There, at one mean-value k-point, away from Γ, VASP relaxed ten defect structures with PBEsol, and then, with r²SCAN, the best at each charge that the defect held. A relaxation stops, often at its first step in the second functional, once it is predicted to gain under 4 meV more in the first or 8 meV in the second, and that gain is counted. One that runs out of steps may have up to 50 meV left. The size correction (after Kumagai and Oba) uses a static permittivity of 9.6 to 12.1 by axis. Of three sites it is on the one that is lowest at a charge of −1, by 0.13 and 0.42 eV in PBEsol. Its other charges were started only there, and on another site its levels may differ. Of the twelve sites that O has, only three were calculated.", "Aligned by the mean electrostatic potential, HSE06's valence-band top lies 0.85 eV below r²SCAN's, and its conduction-band bottom 0.31 eV above r²SCAN's, whose gap is 3.21 eV with the supercell's settings. Unless it is said below, a deep level stays put while those edges move, so its depth changes by that edge's shift.", "At a charge of −1, it has 3 Ga at 1.84 to 1.96 Å and 1 Al at 1.91 Å, where O had 3 Ga at 1.86 to 2.08 Å and 1 Al at 1.94 Å. At a charge of 0, with one unpaired electron and 64% of the atoms' spin on one N, it has 3 Ga at 1.88 to 2.19 Å and 1 Al at 2.01 Å, where O had 3 Ga at 1.86 to 2.08 Å and 1 Al at 1.94 Å. At a charge of +1, with two unpaired electrons and 67% of the atoms' spin on one N, it has 1 Ga at 1.91 Å and 1 Al at 2.04 Å, where O had 3 Ga at 1.86 to 2.08 Å and 1 Al at 1.94 Å (of which 2 Ga are now 2.36 Å away).", "These energies put the crystal 2 meV per atom above its competing phases of other formulas, which is within the functional's error, so it is taken as level with them, which narrows the chemical potentials' range or fixes them.", "At a charge of 0 the defect can capture an electron from the conduction-band bottom, which frees 2.52 eV. The atoms then move, by 2.2 amu^½ Å in mass-weighted distance, and give 1.23 eV to phonons, so the emission peaks at 1.29 eV. Of that relaxation, 0.32 eV is the correction for the cell's size, mostly for the ions' polarisation beyond it. The motion and its forces are only those within the cell. By the forces that set off that motion, the phonons' mean energy is 62 meV, and so the Huang–Rhys factor is 20. That makes the band 0.65 eV wide at half its height in the cold, and 0.71 eV at 300 K. The two states' parabolas cross 0.34 eV up, which is the classical barrier to capture without light. Any error in HSE06's gap passes into these energies. Stiff modes rule the phonons' mean energy, so the Huang–Rhys factor is a lower bound. In our tests in GaN, this method's emission peaks were 0.15 to 0.9 eV too low."]}, "run_times": {"this_property": ["Our DFT code, r²SCAN single point (40 atoms, 3×3×3 k-mesh): 16 s on 4 vCPUs (AMD EPYC 9R45).", "Our DFT code, HSE06 single point with band energies (40 atoms, 18 k-points, bands at 1 k-point): 4.1 min on 16 vCPUs (AMD EPYC).", "Our DFT code, r²SCAN single point with band energies (40 atoms, 48 k-points, bands at 4 k-points): 19 s on 16 vCPUs (AMD EPYC).", "Our DFT code, r²SCAN DFPT Γ-point phonons, permittivity and Born charges with their ground state (40 atoms, 3×3×3 k-mesh, further k-points of its own for the field's response): 4.3 min on 16 vCPUs (AMD EPYC).", "pydefect, finite-size charge corrections, 11 runs: 2 to 3 s each on 4 vCPUs (AMD EPYC), summing to 27 s.", "Its runs, timed or not, include those on the perfect crystal, and any on an element, but not those behind its hull of competing phases."]}}